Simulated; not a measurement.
{"defect": "a dangling bond on O, backed by two Hf", "passivant": "H", "place": "1.2 Å into the amorphous HfO₂ from interface 1, monolayer WS₂ under amorphous HfO₂", "stack": "amorphous HfO₂ on monolayer WS₂", "series": ["one dangling bond's passivants (at H193, a dangling bond on O, backed by two Hf) in a stack of amorphous HfO₂ on monolayer WS₂, by the passivant", "H on the dangling bonds in a stack of amorphous HfO₂ on monolayer WS₂", "H, at the dangling bond that H193 leaves in a stack of amorphous HfO₂ on monolayer MoS₂, and in stacks of the same bonding, by the sheet's metal"], "model": "The clean cell has 198 atoms and is 12.7 × 11.0 Å in the plane. It repeats 6 Å of monolayer WS₂ and 13 Å of amorphous HfO₂, with no vacuum. The periodic stack alternates unstrained monolayer WS₂ with amorphous HfO₂, whose outermost O atoms are 11 Å apart, across van der Waals gaps. One S atom has a weak bond of 2.9 Å to an exposed Hf. The oxide's faces have 2.9 hydroxyl groups per nm². The oxide was melted and quenched alone, between flat walls, on the learned potential NEP89, and then annealed on the learned potential PET-MAD, while a restraint kept the film from polarising along the normal. This one was chosen from 8 that r²SCAN+rVV10 relaxed, by their energies, gaps, built-in fields and odd coordinations. It was made with Mo, of which W then replaced all. r²SCAN+rVV10 aged it by keeping whichever of 294 local disturbances lowered it without ordering the glass further, and relaxed its atoms and its period. It is one model of many possible local structures.", "method": "Plane-wave PAW DFT in our DFT code, with waves that fade out about a cutoff of 510 eV and end at 561, the one k-point (¼, ¼, ¼) and 0.01 eV of Gaussian smearing. The meta-GGA r²SCAN and the screened hybrid HSE06 each relaxed all the atoms, at a fixed lattice. In this stack r²SCAN has rVV10 and HSE06 has D3(BJ), and the others have no dispersion. In the model that corrects for periodic images, the sheet has its bulk crystal's permittivities over one layer's spacing, and a further 0.6 Å of vacuum, with smoothed edges, parts it from the insulator on each side. That width was fitted to the far atoms' potentials in 58 charged states of such stacks with glasses, and in five with h-BN. The learned potential PET-MAD, which knows no charge, relaxed 9 starts of the bare defect and 13 with the passivant, and proposed their forms. Rough neutral single points, and then the relaxed states' orbitals, suggested which charges could be stable with the Fermi level between about -1.3 and 3.7 eV on HSE06's scale below. No charge past ±4 was tried, nor past ±2 in a cell that differs from the clean one only by an O atom or an added H. r²SCAN relaxed the likeliest forms, and any that were built by rule, with the charge +3, +2, 0 or −1 when bare and 0 with the passivant. In each charge that the passivated one held, it also relaxed any new form among the lowest two that another learned potential found from those forms and 32 or more distortions. HSE06 relaxed the lowest of them, and further starts. Each charge's lowest state was then solved again with a free spin and a search for lower electronic states. A charge counts only if it stays at the defect, and its periodic images are removed by this study's own solution of Komsa and Pasquarello's model for layered dielectrics. The single points are only of the charges that HSE06 holds. So small a cell can't show a shallow level. A layer's band edges are calculated apart, in the same functional on a k-mesh, and lined up by the potential at its inner atoms. They are the bulk material's, and lack a thin layer's confinement, though a monolayer's are those of the lone sheet. A crystal's have r²SCAN's shift from spin–orbit coupling, which nothing else has, and a glass's lie in the tails of its bands. No energy has vibrations or temperature.", "known_errors": "Against 10 measured activation energies of H₂'s reaction with dangling bonds and of the H's loss, with zero-point terms, HSE06 was 0.35 eV off on average (16% of their size). That missed our marks, but beat predicting no change between like cases. The others' mean misses were: HISS 0.36 eV (17%), r²SCAN 0.39 eV (18%). At the Si and Ge of a channel, its barriers counted from H₂ in the gas were on average 0.33 eV too low (21%), and its energies to free an H atom 0.48 eV too high (18%). Some of the measured barriers count from H₂ dissolved in the oxide, which could move that first error by 0.1 eV (6%) either way. Those are all in Si, SiGe, SiC or SiO₂, and no other material's, passivant's or step's energy was checked. r²SCAN's anharmonic X–H stretches were on average 2.6% from 12 measured ones, some of them on free surfaces. That failed our check, as it did no better between like cases than predicting no change. Against 10 measured levels of dangling bonds at Si and SiC under SiO₂, HSE06 was 0.58 eV off on average (28% of the gap). That failed our check, as it did no better between like cases than predicting no change. On Si its +1/0 levels were on average 0.31 eV too low (28%), and its 0/−1 levels 0.13 eV too high (12%). On SiC those of a C adatom over a second-layer C, which may not be the measured centre, were 2.01 eV too high (62%). Against 46 measured levels of main-group defects in bulk crystals, placed in the middle of such stacks' channels, HSE06 gave a value for 43, and was 0.13 eV off on average (7% of the gap). That missed our marks, but beat predicting no change between like cases. Against 24 measured levels of transition metals placed likewise, HSE06 was 0.18 eV off on average (13% of the gap). That passed our check. Against 9 measured levels in insulators, which are less surely assigned, HSE06 gave a value for 7, and was 0.54 eV off on average (8% of the insulator's calculated gap), mostly too low. That missed our marks, but beat predicting no change between like cases. Against 36 measured valence offsets at insulators, HSE06 was 0.73 eV off on average (36% of their size), mostly too low. That missed our marks, but beat predicting no change between like cases. HSE06's isotropic hyperfine couplings were a median of 22% from 9 measured ones. That missed our marks, but beat predicting no change between like cases. A 4×4 k-mesh moved r²SCAN's formation energies of seven defects by up to 0.03 eV (about 1%) in a stack on Si that is 12 Å wide, and a Si vacancy's by 0.18 eV (about 5%) in one of 11 Å. The search for forms had one round unless the method says two, and it can miss a lower one, above all in a glass. After one round, a harder search put some charge over 0.1 eV lower in r²SCAN in 18 of 70 random defects, by 0.55 eV on average (19% of those formation energies) and up to 1.3. After two, a third round did so in 8 of 50 others, by 0.47 eV on average (23% of those formation energies) and up to 1.0. A state with fewer than two unpaired electrons had our DFT code's light search for lower electronic states, and its standard one lowered none of 180 such states. In 139 defects, VASP's r²SCAN levels on the same structures differed by 0.02 eV on average (0.8% of the first layer's HSE06 gap). In 73 cases drawn at random, a wider search from another seed found a passivated form over 0.1 eV lower in r²SCAN for 21, by up to 3.44 eV (74% of its binding energy). In 69 cases, VASP's r²SCAN binding energy on the same structures differed by 0.03 eV on average (0.5%).", "notes": ["The passivated site is the clean stack's own, which was built round this H.", "In each charge the search preferred forms in which the passivant stays as a cap on that atom. One with other bonds can be lower.", "The lone interstitial: In HSE06's charge +1 it brings the new bonds Hf80–O147 and O187–H199.", "Bare: The defect may have further levels in its own layer's wider gap, since a charge whose orbital lies in the bands of monolayer WS₂ can't be kept on it here.", "Bare: A level within about 1 eV of an edge of amorphous HfO₂ may be that of a carrier which the glass traps by itself, beside the defect.", "Bare: At a level outside the gap of monolayer WS₂, one of the two charges would in time give its carrier to those bands. It stays at the defect here, since this thin cell's gap is wider or its own atoms hold it.", "With the passivant: No other charge was run, as no form had an orbital at the defect that could take one in that range. This cell can't show a shallow level.", "With the passivant: The defect may have further levels in its own layer's wider gap, since a charge whose orbital lies in the bands of monolayer WS₂ can't be kept on it here."], "conventions": "Edges, levels and orbitals count from each functional's own valence edge of monolayer WS₂, where that layer comes nearest to the bare defect, though a lone interstitial inside that layer counts from the edge at its own place. A built-in field makes that edge vary with depth, which moves any energy that changes the charge. A binding energy is what it takes to remove the passivant, and a reaction energy is negative where passivation gives energy off. An energy at an edge or at mid-gap has the Fermi level there in monolayer WS₂, and each defect in its lowest held charge. Atoms keep their numbers in the clean stack, added ones follow those, and z runs across the layers. Each near atom is at its periodic image nearest the defect, so a bond may cross the cell's edge. An IAO charge is an atom's charge in our DFT code's intrinsic atomic orbitals.", "band_edges_eV": {"HSE06": {"monolayer WS₂": {"valence": 0.0, "conduction": 2.07}, "amorphous HfO₂": {"valence": -1.27, "conduction": 4.29}}, "HISS": {"monolayer WS₂": {"valence": 0.0, "conduction": 2.15}, "amorphous HfO₂": {"valence": -1.72, "conduction": 4.64}}, "TASK": {"monolayer WS₂": {"valence": 0.0, "conduction": 1.78}, "amorphous HfO₂": {"valence": -0.73, "conduction": 4.59}}, "r²SCAN": {"monolayer WS₂": {"valence": 0.0, "conduction": 1.71}, "amorphous HfO₂": {"valence": -0.79, "conduction": 3.63}}}, "binding_energy_eV": {"against a free H atom": {"with both in charge 0": {"HSE06": 5.28, "HISS": 5.32}, "at the valence edge": {"HSE06": 4.89, "HISS": 5.04, "r²SCAN": 4.51}, "at mid-gap": {"HSE06": 3.86, "HISS": 3.97, "r²SCAN": 3.66}, "at the conduction edge": {"HSE06": 2.83, "HISS": 2.89, "r²SCAN": 2.8}}, "against interstitial H, as found at one place 5.6 Å into the amorphous HfO₂": {"at the valence edge, where HSE06 gives that the charge +1": {"HSE06": 0.42, "r²SCAN": 0.36}, "at mid-gap, where HSE06 gives that the charge +1": {"HSE06": 0.42, "r²SCAN": 0.36}, "at the conduction edge, where HSE06 gives that the charge +1": {"HSE06": 0.42, "r²SCAN": 0.36}}}, "reaction_energy_at_mid-gap_eV": {"exchanging atoms with H₂ molecules": {"HSE06": -1.59, "HISS": -1.7, "r²SCAN": -1.32}}, "effect on the gap of monolayer WS₂": {"bare, it has the charge −1 across the gap, as a fixed charge or an ionised acceptor; with the passivant, it is neutral across the gap": ["HSE06", "HISS", "r²SCAN"]}, "lowest_held_charges_as_the_Fermi_level_rises_through_that_gap": {"bare": {"HSE06": ["−1"], "HISS": ["−1"], "TASK": ["−1"], "r²SCAN": ["−1"]}, "passivated": {"HSE06": ["0"], "HISS": ["0"], "r²SCAN": ["0"]}}, "charge_transition_levels_eV": {"bare": {"+1/0, which are never the lowest together in HSE06": {"HSE06": 0.07, "HISS": 0.14, "TASK": -0.42}, "+1/−1": {"HSE06": -0.15, "HISS": -0.07, "TASK": -0.53}, "0/−1, which are never the lowest together in HSE06": {"HSE06": -0.38, "HISS": -0.27, "TASK": -0.63}}, "passivated": "No deep level was found."}, "agreement_of_the_functionals": {"spread_of_the_binding_energy_at_mid-gap": "0.31 eV, or 8% of HSE06's binding energy", "all_give_the_reaction_with_the_elements_one_sign": true, "all_give_one_effect_on_the_gap": true}, "bare_at_mid-gap_in_HSE06": [{"charge": "−1", "net_spin_moment_mu_B": 0, "atoms": [{"atom": "O162", "bonds_angstrom": {"Hf74": 1.94, "Hf89": 1.992}, "bond_angles_degrees": [109.9], "iao_charge": -0.76, "iao_charge_in_the_clean_stack": -0.78}], "new_bonds_angstrom": {"Hf52–O143": 2.12, "Hf58–O159": 2.49}, "largest_move_of_a_host_atom_angstrom": {"within 5 Å": 0.46, "beyond": 0.39}, "included_correction_for_periodic_images_eV": 0.05}], "passivated_in_HSE06": [{"charge": "0", "net_spin_moment_mu_B": 0, "atoms": [{"atom": "O162", "bonds_angstrom": {"H193": 0.96, "Hf89": 2.12, "Hf74": 2.178}, "bond_angles_degrees": [107.7, 115.5, 119.8], "iao_charge": -0.78, "iao_charge_in_the_clean_stack": -0.78}, {"atom": "H193", "bonds_angstrom": {"O162": 0.96}, "iao_charge": 0.39, "iao_charge_in_the_clean_stack": 0.39}], "distances_across_the_defect_angstrom": {"O162–H193": 0.96}, "largest_move_of_a_host_atom_angstrom": {"within 5 Å": 0.03, "beyond": 0.03}, "included_correction_for_periodic_images_eV": 0.0, "near_atoms_angstrom": {"H193": [-0.43, -0.04, -0.2], "O162": [0.43, 0.04, 0.2], "Hf89": [0.94, 1.81, 1.25], "Hf74": [1.08, -1.65, 1.41], "S43": [-0.87, -0.62, -2.58], "O161": [-1.0, 1.36, 2.25], "O99": [-0.7, -2.47, 1.18], "O98": [2.26, 0.05, 1.9], "O127": [0.18, 3.18, 0.1], "S15": [0.73, 2.11, -2.57], "O144": [0.5, -0.93, 3.3], "S13": [2.31, -0.61, -2.54], "O167": [-2.6, -1.05, 2.28], "O139": [2.57, -2.71, 0.46], "H192": [-2.66, 2.63, -0.48], "O190": [2.88, 2.31, 0.8], "S46": [-2.44, 2.1, -2.59], "O148": [1.42, 2.24, 3.2], "O137": [-2.56, 3.31, 0.2]}}], "hydrogen's_vibrations_in_r²SCAN": {"charge": "0", "stretches_with_only_that_bond's_atoms_moving_per_cm": [{"bond": "O162–H193", "length_angstrom": 0.965, "with_H": {"harmonic": 3754, "anharmonic_fundamental": 3576}, "with_D": {"harmonic": 2733, "anharmonic_fundamental": 2638}}], "harmonic_modes_of_its_H_with_all_other_atoms_held_per_cm": [461, 795, 3648], "their_zero_point_energy_eV": {"H": 0.304, "D": 0.215}}, "run_times": ["r²SCAN relaxation in our DFT code, 46 runs (197 to 199 atoms): 143 to 2,231 s each on 16 vCPUs (AMD EPYC, AMD EPYC 9755, AMD EPYC 9R45, Intel Xeon).", "search of the defect's forms with the learned potential PET-MAD, 4 runs (197 to 199 atoms): 163 to 330 s each on 16 vCPUs (AMD EPYC, Intel Xeon).", "r²SCAN single point with a search for lower states in our DFT code, 7 runs (197 to 199 atoms): 217 to 680 s each on 16 vCPUs (AMD EPYC, Intel Xeon, Intel Xeon 6975P-C).", "r²SCAN rough single points on the proposed forms in our DFT code, 9 runs (197 to 199 atoms): 66 to 229 s each on 16 vCPUs (AMD EPYC, Intel Xeon).", "HSE06 relaxation in our DFT code, 4 runs (197 to 199 atoms): 903 to 1,967 s each on 16 vCPUs (AMD EPYC, Intel Xeon).", "HSE06 single point with a search for lower states in our DFT code, 4 runs (197 to 198 atoms): 51 to 57 s each on one H200.", "HSE06 relaxation in our DFT code, 2 runs (197 atoms): 43 to 68 s each on one H200.", "HISS single point with a search for lower states in our DFT code, 3 runs (197 atoms): 71 to 129 s each on one H200.", "HISS single point with a search for lower states in our DFT code, 2 runs (198 atoms): 75 to 91 s each on one H100.", "TASK single point with a search for lower states in our DFT code, 4 runs (197 to 198 atoms): 383 to 974 s each on 16 vCPUs (AMD EPYC, Intel Xeon).", "relaxations with a learned potential, and not DFT, 7 runs (198 to 199 atoms): 5 to 16 s each on one shared H100.", "r²SCAN single point with a search for lower states in our DFT code (198 atoms): 17 s on one H100.", "HSE06 relaxation in our DFT code (198 atoms): 26 s on one H100.", "HSE06 single point with a search for lower states in our DFT code (198 atoms): 55 s on one H100.", "r²SCAN displacements of hydrogen in our DFT code (198 atoms): 731 s on 16 vCPUs (Intel Xeon 6975P-C).", "HSE06 relaxation in our DFT code (199 atoms): 1,701 s on 32 vCPUs (Intel Xeon).", "HSE06 single point with a search for lower states in our DFT code, 3 runs (199 atoms): 1,543 to 4,589 s each on 32 vCPUs (Intel Xeon).", "r²SCAN relaxation in our DFT code (198 atoms): 15 s on one H100."]}